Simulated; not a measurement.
{"formula": "HgAs", "space_group": "R-3m", "property": "spin–orbit splittings at the band edges", "method": {"name": "r²SCAN with spin–orbit coupling", "program": "dft", "known_error": "In our tests on 11 semiconductors with no atom heavier than tellurium, r²SCAN's split-off energies were typically 5% under the measured ones (in Carrier and Wei, arXiv:cond-mat/0403409), while its gaps are usually too narrow, and its spin splittings have had only one test against measurement (Sakano et al., arXiv:1205.3005)."}, "notes": ["The bands, and so the gap, were made self-consistent with spin–orbit coupling, with no atom moved.", "The crystal has an inversion, which with time reversal keeps every level twofold, so no band's spins are split.", "Coordinates of k are in the reciprocal axes of the conventional cell.", "The remaining notes are on the crystal's structure and ground state.", "With spin–orbit coupling a gap in r²SCAN+rVV10 is usually too narrow, so it needn't be nearer the real one than the gap without."], "caution": "The crystal's structure or ground state is in some doubt; see the notes after the results.", "values": {"r²SCAN_gap_without_the_coupling_eV": 0.22, "r²SCAN_gap_with_the_coupling_eV": 0.12, "valence_top_at": "zone-boundary point k = (0, 0, 1.5)", "conduction_bottom_at": "near k = (0.48, 0, 0.85)", "valence_spin_splitting_meV": 0, "valence_spin_splitting_coefficient_α_eV_Å": 0, "conduction_spin_splitting_meV": 0, "conduction_spin_splitting_coefficient_α_eV_Å": 0}, "structure": {"cell": {"a": 3.531, "c": 29.965}, "sites": [["Hg", "6c", 0, 0, 0.1217], ["As", "6c", 0, 0, 0.3564]], "relaxed_in": "r²SCAN+rVV10", "starting_structure": "a calculated one from the Alexandria database"}, "ground_state": {"method": "r²SCAN+rVV10", "program": "dft", "energy_above_hull_meV_per_atom": 39, "magnetic_order": "none"}, "notes_on_the_results": {"notes": ["Without the coupling, neither edge is a threefold level that lies clear of the other bands, so no split-off energy is given.", "The remaining notes are on the crystal's structure and ground state.", "The crystal's relaxation began in space group C2/m with 4 atoms in the primitive cell, and ended within 0.03 Å of the higher symmetry of space group R-3m.", "Started from a learned potential's guess instead, DFT relaxes the crystal into another form, with space group R-3m and 26.46 Å³ per atom, which is 10 meV per atom lower.", "Another structure of this formula, one from Alexandria in space group P-3m1, lies 6 meV per atom below the crystal.", "In r²SCAN+rVV10, a gap as narrow as this crystal's is often half the real one, or less."]}, "run_times": {"this_property": ["r²SCAN single point, 2 runs (4 atoms): 6 s (98 k-points) and 10 s (363 k-points) on 4 vCPUs (Intel Xeon).", "r²SCAN single point with band energies, 4 runs (4 atoms, 200 k-points): from 10 s (bands at 15 k-points) to 26 s (bands at 340 k-points) on 4 vCPUs (Intel Xeon), summing to 65 s.", "r²SCAN+SOC single point with band energies (4 atoms, 160 k-points, with a search for the band edges over many further k-points): 14 s on 16 vCPUs (Intel Xeon).", "Together these used 9.1 vCPU-minutes."]}}